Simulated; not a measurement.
{"formula": "TlCu2F8", "space_group": "I422", "property": "a calculation that gave no result", "of": {"calculation": "magnetocrystalline anisotropy", "settings": {"functional": "r2SCAN", "self-consistent": false}}, "method": {"name": "magnetocrystalline anisotropy, for the crystal as relaxed in r²SCAN", "program": "dft"}, "notes": ["The remaining notes are on the crystal's structure and ground state.", "Without a U, r²SCAN can turn an insulating oxide or halide with moments into a metal.", "r²SCAN can give a metal moments that are too large, or that the real one lacks, and can choose the wrong order."], "structure": {"cell": {"a": 5.318, "c": 9.989}, "sites": [["Tl", "2a", 0, 0, 0], ["Cu", "4d", 0, 0.5, 0.25], ["F", "16k", 0.1641, 0.3156, 0.8756]], "relaxed_in": "r²SCAN", "starting_structure": "a calculated one from the Alexandria database"}, "ground_state": {"method": "r²SCAN", "program": "dft", "energy_above_hull_meV_per_atom": 82, "magnetic_order": "ferromagnetic"}, "notes_on_the_results": {"notes": ["The anisotropy is not settled, since the spins' response to spin–orbit coupling could not be solved.", "The remaining notes are on the crystal's structure and ground state.", "The ground state's Fermi level lies about 0.2 eV above a gap of about 0.5 eV, with 1 electron between them for every 11 atoms, and about 0.3 eV below a gap of about 0.7 eV, with 1 hole between them for every 11 atoms."]}, "run_times": {"this_calculation": ["r²SCAN single point with force-theorem magnetic anisotropy, stopped by an error (11 atoms, 245 k-points, spin-polarised): 24 s on 16 vCPUs (Intel Xeon)."]}}